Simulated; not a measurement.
{"property": "XPS core-level shifts at a defect", "host": "α-Al₂O₃", "formula": "Al2O3", "space_group": "R-3c", "defect": "C on a site of Al next to Mg on a site of Al", "symbol": "C_Al–Mg_Al(0)", "charge": 0, "series": ["Core-level shifts of C in α-Al₂O₃", "Core-level shifts of Mg in α-Al₂O₃", "Core-level shifts of the host's atoms around a guest on a site of Al next to Mg on a site of Al in α-Al₂O₃"], "method": "Every value is calculated by DFT, and not measured, in the plane-wave PAW program VASP 6.6.1. The cell has 190 sites, on a lattice from r²SCAN in our DFT code, with one mean-value k-point, a cutoff of 410 eV and the PAW files Al_GW, C, Mg_GW and O. The start is the lowest state of this charge in an earlier search of many sites, shapes and spins, in r²SCAN and HSE06. Its relaxation is in the meta-GGA r²SCAN, as a closed shell. That state's bonds, charges and core levels are used to choose at most three atoms, within 5.5 Å of the defect. On that structure, r²SCAN, the screened hybrid HSE06 and the GGA PBEsol give each one's binding energy as the difference of two total energies (ΔSCF), without and with a whole core hole. Its electron leaves the cell, the valence electrons relax, and the atoms and the other core electrons are held. The hole has no spin, and there is no spin–orbit coupling. Such an energy holds a constant of the PAW file, so only its shift is given, from a reference in the same supercell. Our own code aligns each cell with the perfect one by its far atoms' core levels, and takes out the potential of a charged defect's images, as Kumagai and Oba's point charges (Phys. Rev. B 89, 195205) in the crystal's calculated static permittivity. Bader charges are from critic2, with the smooth valence density summed in the whole density's basins, so they can differ from all-electron ones. The warm-ups start from neutral atoms' density, which in a charged cell draws a harmless warning from VASP's mixer (BRMIX).", "definitions": "A positive shift is to a higher binding energy. It's that between two peaks of one sample, with one Fermi level, in the limit of few defects. A defect that moves the Fermi level also moves all the peaks together, which isn't counted. A charged defect's own potential is counted, with no screening by free carriers or by a nearby defect of the other sign. The initial-state part is from the Kohn–Sham core level in the ground state, and the screening part is the rest, which is negative where the electrons screen the hole better than at the reference. The final state is the one that an SCF with a closed shell reached, and there are no satellites, widths or intensities. Few atoms lie beside a dilute defect, so a shift doesn't show that its peak could be seen. A small v is a vacancy.", "lab_check": "This method missed its lab check, whose mark was a mean miss of 25%. On 36 shifts of a host's atom with one or two known bonds changed, r²SCAN's mean miss was 0.63 eV, or 56% of the measured shifts' mean size (59% in HSE06 and 52% in PBEsol). Of the 34 that were measured at 0.3 eV or more, it gave 33 the right sign and 1 almost no shift, but it gave the smaller shift of Si–H in silicon the wrong sign. All are lines of O, C, Si, Ge or As, so no metal's line was checked, and none was measured at a lone defect in a bulk crystal. They are of the same bond at a surface, at an interface or in a film, where its strain, screening and charge differ. Our shift was too large in 13 of the 14 where our defect was charged (mostly O–H), and too small in 15 of the 22 where it was neutral. On 6 shifts between two forms of a guest, mostly in heavily doped or implanted samples, r²SCAN's mean miss was 2.55 eV (89%), with every sign right. Most of that miss is from two shifts in SiO₂ between forms of opposite charge, which it made about 2.5 times too large.", "known_error": "In our tests in r²SCAN, a cell about twice as large moved 35 shifts at 16 charged defects by a mean 0.02 eV (1.5% of their mean size) and at most 0.08, and 12 shifts at 6 neutral ones by a mean 0.04 eV (6%) and at most 0.15, at a deep defect in silicon. A cutoff of 600 eV with harder PAW files for the light elements moved 20 shifts by a mean 0.01 eV (0.7%). Like atoms' core levels in the perfect cells differ by up to 0.04 eV, and mostly by under 0.01, so a shift of under 0.1 eV means little. Searching 61 defects again, with three times the random moves, found a lower state at 7 of their 183 stable charges (4%).", "notes": ["In our test on one pair of gas molecules, the frozen core of this PAW file for Mg made the Mg 2p shift 13% larger than all-electron ΔSCF's in PySCF."], "lines": [{"line": "C 1s", "atom": "C1", "which": "the defect's own C", "neighbours_in_r²SCAN": "3 O at 1.28 to 1.32 Å", "Bader_charge_in_r²SCAN_e": 2.32, "against": "the line of C_Al(+1) in the same crystal", "note": "With the hole the lowest empty level lies only 0.15 eV in PBEsol above the highest filled one, at this k-point. So some charge may have fallen towards that hole, or another final state may lie close by, and this shift is less sure. With the hole in the reference the lowest empty level lies only 0.16 eV in r²SCAN and 0.14 eV in PBEsol above the highest filled one, at this k-point. So some charge may have fallen towards that hole, or another final state may lie close by, and this shift is less sure.", "shift_eV": {"r²SCAN": -0.44, "HSE06": -0.45, "PBEsol": -0.43}, "agreement_between_methods": "The three methods agree on the sign. They span 0.02 eV, or 5% of their mean size.", "parts_in_r²SCAN_eV": {"initial_state": -0.49, "screening": 0.05}, "alignment_and_images_included_in_r²SCAN_eV": -0.35, "reference_sites_in_r²SCAN": [{"neighbours": "3 O at 1.30 Å", "Bader_charge_e": 2.31}]}, {"line": "Mg 2p", "atom": "Mg2", "which": "the defect's own Mg", "neighbours_in_r²SCAN": "6 O at 1.93 to 2.09 Å", "Bader_charge_in_r²SCAN_e": 1.66, "against": "the line of Mg_Al(-1) in the same crystal", "shift_eV": {"r²SCAN": 0.84, "HSE06": 0.85, "PBEsol": 0.81}, "agreement_between_methods": "The three methods agree on the sign. They span 0.04 eV, or 5% of their mean size.", "parts_in_r²SCAN_eV": {"initial_state": 0.83, "screening": 0.01}, "alignment_and_images_included_in_r²SCAN_eV": 0.31, "reference_sites_in_r²SCAN": [{"neighbours": "6 O at 1.95 to 2.09 Å", "Bader_charge_e": 1.66}]}, {"line": "O 1s", "atom": "O3", "which": "the O whose bonds the defect changes most, or one of several such, which is on or near a site of its own, 1.3 Å from the nearest part of the defect", "neighbours_in_r²SCAN": "1 C at 1.28 Å, 1 Mg at 2.04 Å and 1 Al at 2.22 Å", "Bader_charge_in_r²SCAN_e": -1.36, "against": "the line of O in the perfect crystal", "shift_eV": {"r²SCAN": 2.22, "HSE06": 2.22, "PBEsol": 2.08}, "agreement_between_methods": "The three methods agree on the sign. They span 0.14 eV, or 6% of their mean size.", "parts_in_r²SCAN_eV": {"initial_state": 2.19, "screening": 0.03}, "alignment_and_images_included_in_r²SCAN_eV": -0.06, "reference_sites_in_r²SCAN": [{"neighbours": "4 Al at 1.86 to 1.97 Å", "Bader_charge_e": -1.67}]}], "structure_in_r²SCAN": {"shape": "One C lies 0.84 Å from a 6-fold site of Al, with 3 O at 1.28 to 1.32 Å. One Mg lies on a 6-fold site of Al, with 6 O at 1.93 to 2.09 Å. Those two atoms are 2.94 Å apart.", "largest_force_eV_per_Å": 0.02, "nearest_and_most_shifted_atoms": {"columns": "atom, x, y and z (Å from the defect's middle), Bader charge (e), and initial-state shift (eV; Al 2p, C 1s, Mg 2p and O 1s) from its own site in the perfect crystal, or for one of the defect's own atoms from its reference", "rows": ["C1 1.232 -0.690 -0.398 +2.32 -0.49", "Mg2 -1.232 0.691 0.399 +1.66 +0.83", "O3 0.625 0.434 -0.411 -1.36 +2.19", "O4 0.566 -1.806 -0.352 -1.38 +2.47", "O5 2.550 -0.716 -0.347 -1.40 +2.61", "O6 -2.193 2.144 -0.433 -1.65 -0.62", "O7 -1.939 -0.903 -0.444 -1.66 -0.39", "O8 -2.707 0.708 1.827 -1.66 -0.50", "O9 -0.419 1.974 1.800 -1.66 -0.24", "O10 -0.462 -0.625 1.830 -1.66 -0.33", "Al11 -1.215 0.695 3.058 +2.51 -0.15", "O12 1.963 -2.002 -2.677 -1.64 -1.14", "O13 1.944 -2.158 1.804 -1.67 +0.23", "O14 2.086 0.725 1.791 -1.67 +0.28", "O15 1.941 0.682 -2.684 -1.64 -1.17", "Al16 -3.567 2.062 0.926 +2.51 -0.19", "O17 -0.385 -0.695 -2.685 -1.64 -1.20", "Al18 1.169 -0.667 -3.720 +2.52 -0.76"]}, "references": {"C_Al(+1)": "One C lies 0.86 Å from a 6-fold site of Al, with 3 O at 1.30 Å.", "Mg_Al(-1)": "One Mg lies on a 6-fold site of Al, with 6 O at 1.95 to 2.09 Å."}, "primitive_cell_Å": ["-4.7596 0.0000 0.0000", "2.3798 -4.1219 0.0000", "-2.3798 1.3740 4.3321"], "supercell_matrix": [[-2, -3, -1], [0, 2, -1], [3, 0, -1]], "nearest_image_Å": 12.7}, "run_times": ["r²SCAN relaxation in VASP, with core levels and a triplet's single point, 3 runs (190 atoms): 694 to 964 s each on 16 vCPUs (AMD EPYC, Intel Xeon).", "r²SCAN relaxation of the perfect cell in VASP, with core levels and Bader charges (190 atoms): 284 s on 16 vCPUs (AMD EPYC).", "r²SCAN single point in VASP, and its Bader charges in critic2, 4 runs (190 atoms): 188 to 226 s each on 16 vCPUs (AMD EPYC, Intel Xeon).", "r²SCAN single points without a core hole and with each, in VASP, from a semilocal warm-up, 4 runs (190 atoms): 305 to 739 s each on 16 vCPUs (AMD EPYC, Intel Xeon).", "HSE06 single point without a core hole, in VASP, from a semilocal warm-up, 4 runs (190 atoms): 979 to 1,522 s each on 16 vCPUs (AMD EPYC).", "HSE06 single point with a core hole, in VASP, from a semilocal warm-up, 6 runs (190 atoms): 809 to 1,529 s each on 16 vCPUs (AMD EPYC, Intel Xeon).", "PBEsol single points without a core hole and with each, in VASP, from a semilocal warm-up, 4 runs (190 atoms): 150 to 401 s each on 16 vCPUs (AMD EPYC).", "PBEsol single point without a core hole, in VASP, from a semilocal warm-up (190 atoms): 63 s on 16 vCPUs (Intel Xeon)."]}